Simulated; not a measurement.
{"material": "amorphous Si₅₀B₄₅P₅ oxide", "nominal_atomic_percent": {"B": 16.07, "O": 64.29, "P": 1.79, "Si": 17.86}, "how_its_cells_were_made": "The learned potential PET-MAD-S 1.6 cooled 6 melts of about 101 atoms (starting temperature 4000 to 4500 K) at 110 to 120 K/ps, with its pressure corrected to DFT's, to 45% of their starting temperature, and then to 300 K in a few ps. VASP, in r²SCAN+rVV10 without spin, then relaxed each glass's atoms and volume at 0 K. Springs kept the hot anions from pairing. So fast a quench leaves more disorder than a real glass has, and the composition may really crystallise or unmix.", "cell": "Number 1 of 6. One cell's values scatter about the glass's.", "atoms_in_the_cell": {"B": 16, "O": 65, "P": 2, "Si": 18}, "structure": {"method": "A learned potential's quench, last relaxed in r²SCAN+rVV10 by our DFT code.", "cubic_cell_side_angstrom": 11.278, "positions_angstrom": {"B": [[2.75, 8.57, 6.76], [6.51, 6.62, 8.08], [5.07, 3.33, 4.68], [6.79, 4.55, 5.82], [9.84, 4.81, 0.38], [3.67, 2.74, 8.11], [11.23, 4.85, 8.58], [1.94, 6.5, 3.19], [5.61, 6.4, 1.28], [1.83, 9.51, 9.01], [7.14, 2.54, 10.04], [3.67, 8.0, 2.08], [2.41, 6.4, 5.71], [0.83, 5.96, 1.0], [11.09, 10.45, 3.74], [9.49, 9.17, 4.8]], "O": [[5.26, 6.14, 7.86], [10.0, 4.46, 5.73], [10.8, 9.27, 4.35], [2.96, 6.45, 8.99], [0.4, 1.81, 2.05], [3.79, 4.03, 8.48], [3.9, 9.33, 1.92], [9.23, 1.29, 1.73], [4.55, 2.1, 4.52], [8.48, 9.28, 3.88], [4.47, 7.09, 1.42], [3.94, 8.76, 6.09], [0.87, 3.93, 8.2], [5.8, 3.61, 5.81], [7.68, 0.51, 3.76], [1.15, 5.79, 2.32], [9.48, 2.56, 4.08], [4.94, 4.3, 3.71], [0.34, 2.43, 5.98], [6.93, 5.41, 4.74], [9.13, 2.14, 6.61], [4.66, 1.91, 8.51], [6.19, 9.99, 5.15], [7.66, 4.63, 6.86], [4.49, 11.16, 6.84], [7.31, 6.16, 9.1], [5.54, 10.49, 0.19], [2.6, 2.24, 7.39], [9.44, 6.68, 6.94], [0.33, 6.03, 9.14], [8.85, 8.7, 8.66], [2.58, 7.63, 2.79], [1.99, 6.04, 4.47], [3.78, 10.81, 4.45], [6.68, 1.5, 10.79], [3.15, 5.51, 6.44], [8.65, 5.31, 11.24], [10.07, 3.46, 0.54], [2.39, 1.36, 3.27], [10.53, 10.39, 9.61], [6.11, 6.14, 0.06], [10.24, 0.2, 3.99], [7.01, 7.57, 7.22], [4.86, 6.83, 4.26], [2.39, 9.42, 7.76], [6.39, 9.8, 2.53], [0.88, 10.67, 2.9], [5.95, 10.97, 8.98], [8.02, 10.48, 10.46], [10.83, 5.7, 0.62], [9.89, 4.59, 8.37], [0.29, 1.34, 8.39], [9.15, 9.02, 6.1], [2.16, 0.32, 0.94], [1.73, 6.39, 0.07], [1.7, 10.78, 9.55], [11.06, 1.22, 10.91], [8.73, 11.25, 8.0], [1.95, 7.55, 6.34], [8.02, 2.33, 9.0], [4.77, 0.58, 2.32], [6.72, 3.8, 10.34], [6.71, 1.24, 6.99], [1.42, 8.42, 9.71], [6.31, 5.87, 2.38]], "P": [[1.49, 0.68, 2.18], [5.68, 5.72, 3.81]], "Si": [[7.16, 10.22, 3.87], [9.21, 5.11, 6.99], [1.01, 2.47, 7.48], [1.6, 6.81, 9.78], [7.23, 5.32, 10.49], [0.32, 0.32, 9.66], [8.16, 1.43, 7.66], [8.59, 8.02, 7.23], [5.1, 10.37, 1.72], [3.91, 0.91, 3.64], [10.48, 1.96, 0.92], [4.64, 10.12, 5.63], [6.56, 11.19, 10.46], [9.0, 10.2, 9.2], [3.78, 5.54, 7.94], [10.1, 2.86, 5.55], [9.11, 1.15, 3.35], [5.43, 0.68, 7.82]]}}, "density": {"method": "The volume that VASP's r²SCAN+rVV10 gave after the learned potential's quench.", "known_error": "It was 4% from the measured density (root mean square) in 45 oxide glasses and dense films.", "g_per_cm3": 2.06}, "thermal_conductivity": {"method": "Calculated by the harmonic theory of Allen and Feldman, in r²SCAN+rVV10 without spin, by our plane-wave PAW DFT code. That relaxed the cell's atoms again at its volume, to 0.003 eV/Å, and found its force constants by perturbation theory, at 500 eV and Γ. They were interpolated to 4×4×4 wavevectors, with the long-ranged forces of the Born charges. A mode's diffusivity sums its couplings to the others by the heat flux, and we gave that sum's delta function a Gaussian's standard deviation of 1.7 meV, which is four spacings of the lower half of the modes. The modes have Bose–Einstein statistics, and the structure is frozen at every temperature. Anharmonicity, the long free paths of sound waves, any electrons' heat and a film's interfaces are left out.", "known_error": "It usually reads low, and it failed its check on films. For about 55 bulk oxide glasses at room temperature, it gave a median 0.8 of the measured value, and 0.65 to 1.1 for eight in ten. About a quarter of those were measured as diffusivities, which we multiplied by our own heat capacities. For 19 oxide and nitride films the median was 0.8 too, but that range was 0.5 to 1.6, and it predicted the changes between one laboratory's films no better than assuming none. In–Zn and In–Ga–Zn oxides read 0.45 to 0.75, and no oxide of Hf or Zr could be checked. Other temperatures are nearly unchecked, and the cold values can be much lower still, as Si₃N₄'s was at 100 K.", "cautions": ["Some of these results are doubtful; see the notes after them."], "at_300_k_w_per_m_k": 0.67, "along_x_y_and_z_at_300_k_w_per_m_k": [0.678, 0.625, 0.708], "by_temperature_w_per_m_k": {"100 K": 0.336, "150 K": 0.456, "200 K": 0.546, "250 K": 0.615, "300 K": 0.67, "400 K": 0.752, "500 K": 0.809, "600 K": 0.849}, "notes_on_the_results": {"cautions": ["In this cell, some interpolated modes away from Γ are imaginary, and are left out."]}}, "dielectric_response": {"method": "Perturbation theory in r²SCAN+rVV10 by our DFT code, on a shifted 2×2×2 mesh, with the ions' part from the harmonic modes at Γ. One soft mode can dominate that part in a cell.", "known_error": "These weren't themselves checked against measurements. In 356 oxide cells both constants were a median 2% above those of a method in VASP, whose static constant erred by about 25% against measured oxides. That one was 1.6 to 1.8 times too high for five of nine films with much La or Zr, and only 0.4 to 0.6 of the four highest measured constants, those of Nb₂O₅, SrTa₂O₆, LaLuO₃ and a bismuth borate.", "electronic_dielectric_constant": 2.13, "static_dielectric_constant": 3.63, "mean_born_charges_e": {"B": 2.29, "O": -1.56, "P": 3.22, "Si": 3.25}}, "run_times": ["r²SCAN+rVV10 relaxation, perturbation theory with a field and Allen–Feldman sums in our DFT code (101 atoms): 469 s on 16 vCPUs (AMD EPYC)."]}